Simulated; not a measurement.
{"formula": "MgHgSe2", "space_group": "P3m1", "property": "point defect", "of": {"defect": "Li on Mg's site"}, "method": {"name": "r²SCAN+rVV10 supercell at one k-point, searched from several starting structures in PBEsol, corrected for its size, and set against HSE06's band edges", "program": "VASP 6.6.1, with our DFT code for the band edges and the permittivity, and pydefect 0.10.1 for the correction", "known_error": "Twenty-four acceptors' levels were 0.26 eV from measured ones on average, and mostly too deep; formation energies were 0.5 eV off for Schottky and Frenkel pairs, nearly all in halides, and a like calculation of neutral oxygen vacancies was 0.8 eV off."}, "notes": ["Charges from +1 to −1 were calculated, in a supercell of 48 atoms whose images lie 11.0 Å apart. There, at one mean-value k-point, away from Γ, VASP relaxed ten defect structures with PBEsol, and then, with r²SCAN+rVV10, the best at each charge that the defect held. A relaxation stops, often at its first step in the second functional, once it is predicted to gain under 4 meV more in the first or 8 meV in the second, and that gain is counted. One that runs out of steps may have up to 50 meV left. The size correction (after Kumagai and Oba) uses a static permittivity of 10.8 to 13.1 by axis.", "Only the nearest neighbours are listed, so longer bonds may be left out.", "The remaining notes are on the crystal's structure and ground state.", "Without spin–orbit coupling, a narrow gap in r²SCAN+rVV10 of a compound of Sb, Te, Hg or Tl can be too wide as well as too narrow."], "caution": "Some of these results are doubtful; see the notes after them.", "structure": {"cell": {"a": 4.279, "c": 6.94}, "sites": [["Mg", "1a", 0, 0, 0], ["Hg", "1b", "1/3", "2/3", 0.4892], ["Se", "1a", 0, 0, 0.6283], ["Se", "1b", "1/3", "2/3", 0.106]], "relaxed_in": "r²SCAN+rVV10", "starting_structure": "a calculated one from the Open Quantum Materials Database"}, "values": {"host_band_gap_eV": 1.15, "stable_charges": [0, -1], "transition_levels": [{"charges": "0/-1", "above_valence_band_eV": 0.06, "below_conduction_band_eV": 1.08, "kind": "shallow acceptor"}], "formation_energy_with_fermi_level_at_valence_band_top_eV": {"0": 0.81, "-1": 0.87}, "formation_energy_with_fermi_level_in_mid_gap_eV": 0.3, "growth_for_these_energies": {"favours_the_defect": "most", "chemical_potentials_from_elements_at_0_K_eV": {"Li": -2.1, "Mg": -2.88}, "in_equilibrium_with": ["the phases into which the crystal would decompose, in its place", "solid MgSe from the Materials Project", "solid Li₂Se from the Materials Project", "solid MgSe₂ from the Materials Project"]}}, "ground_state": {"method": "r²SCAN+rVV10", "program": "our DFT code", "energy_above_hull_meV_per_atom": 38, "magnetic_order": "none"}, "notes_on_the_results": {"notes": ["Aligned by the mean electrostatic potential, HSE06's valence-band top lies 0.27 eV below r²SCAN+rVV10's, and its conduction-band bottom 0.22 eV above r²SCAN+rVV10's, whose gap is 0.66 eV with the supercell's settings. These values leave out spin–orbit coupling, which narrows the ground state's gap by 0.09 eV. Unless it is said below, a deep level stays put while those edges move, so its depth changes by that edge's shift.", "The level (0/−1) is shallow: no deeper state of its hole was found by a search that began in PBEsol, and a hydrogen-like model with a calculated band mass of 0.68 free-electron masses binds it by roughly 0.061 eV.", "At a charge of −1, it has 4 Se at 2.53 Å, where Mg had 4 Se at 2.58 Å.", "These energies put the crystal 38 meV per atom above its competing phases of other formulas, so it is taken as level with them, which narrows the chemical potentials' range or fixes them.", "With the Fermi level at the valence-band top, the formation energy is 1.71 eV at a charge of +1. By these runs that charge is never stable, and in a larger cell the defect may not keep it.", "With the Fermi level less than 0.28 eV below the conduction-band bottom its energy is below zero, so it would form until it had pushed the Fermi level back.", "Another form of this crystal is 3 meV per atom lower, so this one may be unstable to a distortion that this supercell can't hold."]}, "run_times": {"this_property": ["Our DFT code, r²SCAN single point, 2 runs (4 atoms): 5 s (108 k-points) and 10 s (450 k-points) on 4 vCPUs (AMD EPYC).", "Our DFT code, r²SCAN single point with band energies, 2 runs (4 atoms, 243 k-points): 5 s (bands at 4 k-points) and 13 s (bands at 173 k-points) on 4 vCPUs (AMD EPYC).", "Our DFT code, HSE06 single point (4 atoms, 196 k-points): 22 s on 16 vCPUs (AMD EPYC).", "Our DFT code, r²SCAN single point with band energies (4 atoms, 240 k-points, bands at 4 k-points): 7 s on 4 vCPUs (AMD EPYC).", "Our DFT code, r²SCAN DFPT Γ-point phonons, permittivity and Born charges with their ground state (4 atoms, 450 k-points, further k-points of its own for the field's response): 26 s on 16 vCPUs (AMD EPYC).", "pydefect, finite-size charge corrections, 9 runs: 2 s each on 4 vCPUs, summing to 18 s.", "Its runs, timed or not, include those on the perfect crystal, and any on an element, but not those behind its hull of competing phases."]}}